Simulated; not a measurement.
{"formula": "C12H26Cl2N2O4Pd", "space_group": "P-1", "property": "spin–orbit splittings at the band edges", "method": {"name": "r²SCAN with spin–orbit coupling", "program": "dft", "known_error": "In our tests on 11 semiconductors with no atom heavier than tellurium, r²SCAN's split-off energies were typically 5% under the measured ones (in Carrier and Wei, arXiv:cond-mat/0403409), while its gaps are usually too narrow, and its spin splittings have had only one test against measurement (Sakano et al., arXiv:1205.3005)."}, "notes": ["The bands, and so the gap, were made self-consistent with spin–orbit coupling, with no atom moved.", "The crystal has an inversion, which with time reversal keeps every level twofold, so no band's spins are split.", "Coordinates of k are in the reciprocal axes of the conventional cell.", "The remaining notes are on the crystal's structure and ground state.", "In a crystal of molecules, the gap in r²SCAN+rVV10 was typically 35 to 45% narrower than by G₀W₀ in our tests."], "structure": {"cell": {"a": 6.521, "b": 7.73, "c": 7.763, "alpha": 84.04, "beta": 81.16, "gamma": 87.53}, "sites": [["N", "2i", 0.257, 0.8539, 0.9033], ["H", "2i", 0.0328, 0.5103, 0.6484], ["H", "2i", 0.0604, 0.022, 0.6346], ["H", "2i", 0.1168, 0.373, 0.8253], ["H", "2i", 0.1354, 0.6074, 0.9744], ["H", "2i", 0.205, 0.2923, 0.4445], ["H", "2i", 0.2003, 0.7322, 0.6863], ["H", "2i", 0.2669, 0.9784, 0.4644], ["H", "2i", 0.3253, 0.5374, 0.234], ["H", "2i", 0.3745, 0.3997, 0.555], ["H", "2i", 0.3781, 0.922, 0.9288], ["H", "2i", 0.4089, 0.6105, 0.9344], ["H", "2i", 0.41, 0.7559, 0.2087], ["H", "2i", 0.4565, 0.8071, 0.6738], ["Pd", "1a", 0, 0, 0], ["C", "2i", 0.07, 0.375, 0.6955], ["C", "2i", 0.2276, 0.9993, 0.6034], ["C", "2i", 0.2503, 0.3055, 0.573], ["C", "2i", 0.2694, 0.6774, 0.9962], ["C", "2i", 0.2854, 0.6729, 0.1894], ["C", "2i", 0.2918, 0.8393, 0.7112], ["O", "2i", 0.1053, 0.7296, 0.2981], ["O", "2i", 0.335, 0.145, 0.6404], ["Cl", "2i", 0.2215, 0.1768, 0.108]], "relaxed_in": "r²SCAN+rVV10", "starting_structure": "a measured one from the Crystallography Open Database"}, "values": {"r²SCAN_gap_without_the_coupling_eV": 2.48, "r²SCAN_gap_with_the_coupling_eV": 2.43, "valence_top_at": "zone-boundary point k = (0, 0.5, 0.5)", "conduction_bottom_at": "Γ", "valence_spin_splitting_meV": 0, "valence_spin_splitting_coefficient_α_eV_Å": 0, "conduction_spin_splitting_meV": 0, "conduction_spin_splitting_coefficient_α_eV_Å": 0}, "ground_state": {"method": "r²SCAN+rVV10", "program": "dft", "energy_above_hull_meV_per_atom": 202, "magnetic_order": "none"}, "notes_on_the_results": {"notes": ["Without the coupling, neither edge is a threefold level that lies clear of the other bands, so no split-off energy is given."]}, "run_times": {"this_property": ["r²SCAN single point, 2 runs (47 atoms): 8 s (36 k-points) and 16 s (112 k-points) on 16 vCPUs (AMD EPYC).", "r²SCAN single point with band energies, 2 runs (47 atoms, 36 k-points): 9 s (bands at 14 k-points) and 14 s (bands at 110 k-points) on 16 vCPUs (AMD EPYC).", "r²SCAN+SOC single point with band energies (47 atoms, 36 k-points, with a search for the band edges over many further k-points): 29 s on 16 vCPUs (AMD EPYC).", "Together these used 20 vCPU-minutes."]}}